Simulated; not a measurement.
{"formula": "LuPt2Si", "space_group": "Pnma", "property": "dilute substitutional solute", "of": {"solute": "Sb"}, "method": {"name": "r²SCAN supercell, relaxed in a fixed cell and corrected for its strain", "program": "dft", "known_error": "In pure non-magnetic metals, plain r²SCAN missed 22 measured heats of solution by 0.13 eV on average and up to 0.5, 32 changes of volume by 0.6 Å³ and up to 3.8, with transition metals' the worst, and 18 bindings with a vacancy by 0.07 eV and up to 0.2, and all three heats at saturation were 0.3 to 0.7 eV too high; no compound was checked."}, "notes": ["One atom of Sb took the place of one of Si or Lu or Pt in a supercell of 64 atoms that repeats every 10.8 Å, and the atoms were relaxed in the fixed cell. Each of three unlike sites was calculated.", "The values leave out spin–orbit coupling."], "structure": {"cell": {"a": 7.169, "b": 6.93, "c": 5.421}, "sites": [["Lu", "4c", 0.0257, 0.25, 0.1352], ["Pt", "8d", 0.1833, 0.0503, 0.5912], ["Si", "4c", 0.3809, 0.25, 0.866]], "relaxed_in": "r²SCAN", "starting_structure": "a calculated one from the Materials Project"}, "values": {"replaces": "Si", "heat_of_solution_from_its_element_eV": 0.42, "chemical_potential_of_the_replaced_atom_for_that_heat_from_its_element_eV": -1.17, "heat_of_solution_at_saturation_eV": 1.31, "change_of_volume_Å3_per_solute_atom": 12.1}, "ground_state": {"method": "r²SCAN", "program": "dft", "energy_above_hull_meV_per_atom": 0, "magnetic_order": "none"}, "notes_on_the_results": {"notes": ["Its heat of solution on Si is 0.42 eV, counted from rhombohedral Sb (space group R-3m). That is for the growth of the host that favours the solute most, with a chemical potential, counted from the element at 0 K, of −1.17 eV for Si, in equilibrium with solid Lu₄Pt₁₂Si (structure by analogy) and solid Lu₃Pt₅Si (structure by analogy). The heat would be 1.06 eV on Lu and 1.76 eV on Pt, in the growth that favours each. So those differences needn't be site preferences. The Sb prefers the site of Si to that of Lu by 1.15 eV where the host is grown poorest in Si, the site of Si to that of Lu by 0.10 eV where it is poorest in Lu, and the site of Si to that of Lu by 0.11 eV where it is poorest in Pt. At saturation the heat on Si is 1.31 eV, with chemical potentials, counted from the elements at 0 K, of −0.57 eV for Sb and −0.85 eV for Si, in equilibrium with solid LuPt₅Si (structure by analogy) and solid LuPtSb from the Materials Project. That heat depends on how stable solid LuPt₅Si really is, for which only a predicted structure was used. The higher the heat at saturation, the less dissolves.", "With the Sb on Si, relaxing moves the nearest atoms: 6 Pt by 0.14 Å outwards on average; 3 Lu by 0.08 Å outwards on average. The Sb ends 0.07 Å off the site, and as nearest neighbours has 6 Pt at 2.61 to 2.71 Å and 3 Lu at 2.95 to 3.05 Å. By the cell's stress and the host's bulk modulus, each atom of Sb would swell the crystal by 12.1 Å³, or 72% of a mean atom's volume. For the fixed cell's strain, 0.05 eV has been taken off its energy there. For a large misfit, larger cells changed the heats by up to 0.2 eV in our three tests, and may change them by more. This state has no moments, and no run started with one on the solute.", "On Lu the Sb would change the volume by +1.9 Å³, and has 10 Pt at 2.86 to 3.62 Å and 3 Si at 2.86 to 3.07 Å. On Pt it would change the volume by +9.7 Å³, and has 4 Pt at 2.74 to 2.86 Å, 3 Si at 2.74 to 2.87 Å and 4 Lu at 2.98 to 3.21 Å.", "No site between the atoms was calculated. Each cell was relaxed again after the Sb had been pushed 0.3 Å off its place, so that no symmetry could hold it. That gained no more than 0.02 eV. A lower form may still have been missed. Zero-point motion and the entropy of vibrations are left out."]}, "run_times": {"this_property": ["Choice of a supercell: 2 s on 16 vCPUs (AMD EPYC).", "r²SCAN single point, 9 runs: from 30 s (16 atoms, 576 k-points) to 13 min (64 atoms, 144 k-points) on 16 vCPUs (Intel Xeon), summing to 40 min.", "r²SCAN relaxation in a fixed cell, 9 runs (64 atoms, 3×3×3 k-mesh): from 2.1 min to 6.5 min (both of those: 5 steps) on 16 vCPUs (Intel Xeon), summing to 31 min.", "Together these used 19 vCPU-hours.", "Its runs, timed or not, include those on the perfect crystal, but not any shared ones behind its elements' energies and its competing phases."]}}